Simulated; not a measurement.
{"formula": "BaZnP2O7", "space_group": "P-1", "property": "the electronic and static permittivities, Born charges and optical vibrations at Γ", "method": {"name": "the dielectric response, starting from the crystal as relaxed in r²SCAN+D3", "program": "our DFT code", "run_in": "r²SCAN+D3", "as_run": ["Our DFT code calculated the response to a field and the vibrations at Γ by perturbation theory in r²SCAN+D3, for the relaxed crystal."], "by_quantity": ["birefringence: r²SCAN+D3, of the electrons alone, at long wavelengths; in size", "refractive index: r²SCAN+D3, of the electrons alone, at long wavelengths"], "in_general": "Perturbation theory gives the electronic permittivity and, except in most magnets, the Born charges. Where it can't take the ground state's functional, another stands in. Harmonic vibrations give the ions' part. Against measurements, r²SCAN's electronic permittivity was typically 5% off (HSE06's 2%), at worst 31% high or 66% low, and the top frequency 3%. Across 120 crystals, r²SCAN's static permittivity was typically 4% off below 20, and 21% above. Our DFT code gives the electrons' response and force constants. A repeat uses VASP. Our own scripts take slopes where runs give only forces or Berry phases, impose symmetry and sum rules, find the modes, and apply Gonze and Lee's formulas."}, "notes": ["Our DFT code calculated the response to a field and the vibrations at Γ by perturbation theory in r²SCAN+D3, for the relaxed crystal."], "values": {"electronic_permittivity": 2.87, "static_permittivity": 8.6, "refractive_index": 1.695, "birefringence": 0.043, "lowest_optical_vibration_at_Γ_in_cm⁻¹": 56, "highest_vibration_at_Γ_without_the_longitudinal_shift_in_cm⁻¹": 1224, "highest_vibration_at_Γ_with_the_longitudinal_shift_in_cm⁻¹": 1266}, "structure": {"cell": {"a": 5.296, "b": 7.269, "c": 7.562, "alpha": 102.48, "beta": 92.27, "gamma": 94.12}, "sites": [["Ba", "2i", 0.2034, 0.275, 0.4304], ["Zn", "2i", 0.2015, 0.1128, 0.8947], ["P", "2i", 0.2959, 0.7693, 0.2877], ["P", "2i", 0.294, 0.6855, 0.9011], ["O", "2i", 0.0647, 0.8861, 0.2989], ["O", "2i", 0.1086, 0.8423, 0.9066], ["O", "2i", 0.2163, 0.5153, 0.7558], ["O", "2i", 0.2704, 0.6248, 0.0928], ["O", "2i", 0.2945, 0.6526, 0.4301], ["O", "2i", 0.4328, 0.2318, 0.1028], ["O", "2i", 0.4584, 0.1053, 0.7023]], "relaxed_in": "r²SCAN+D3", "starting_structure": "a measured one from the Crystallography Open Database"}, "notes_on_the_results": {"notes": ["Electronic permittivity ε∞, with the ions held: principal values of 2.79, 2.89 and 2.93, with a mean of 2.87. Well below the gap and above the vibrations, the mean gives a refractive index of 1.695, and the birefringence is 0.043.", "Born charges in e, as means over directions, with their range over an element's sites: Ba +2.80, Zn +2.27, P +3.42 to +3.47, O −1.80 to −1.63.", "Static permittivity, with the ions free and the cell held: principal values of 6.83, 8.70 and 10.4, with a mean of 8.63. Of the 5.76 that the ions add to the mean, 0.92 comes from the vibration at 72 cm⁻¹ (kinetic energy 47% Ba, 26% O and 19% Zn), 0.80 from that at 146 cm⁻¹ (51% O, 20% Ba, 15% P and 14% Zn) and 0.67 from that at 122 cm⁻¹ (63% O, 19% Zn and 13% P). The polar vibrations' mean frequency, weighted by what each adds and taken over inverse squares, is 125 cm⁻¹.", "Optical vibrations at Γ, without the longitudinal shift, run from 56 to 1224 cm⁻¹, and number 63. The lowest one's kinetic energy is 45% Ba, 24% Zn and 23% O, and the highest one's 57% O and 43% P. With the field that a long polar wave brings, the highest frequency in any direction is 1266 cm⁻¹."]}, "run_times": {"this_calculation": ["Our DFT code, r²SCAN+D3 DFPT Γ-point phonons, permittivity and Born charges with their ground state (22 atoms, 36 k-points, further k-points of its own for the field's response): 76 s on 16 vCPUs (AMD EPYC)."]}}